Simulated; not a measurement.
{"formula": "Se", "space_group": "P3_221", "property": "relaxed structure and ground state", "method": {"name": "PBE0", "program": "dft", "in_general": "The crystal is relaxed with density functional theory in a plane-wave PAW code, using PBE0, a hybrid functional with a quarter of exact exchange, with spin. DFT starts from a learned potential's guess (PET-MAD or PET-OMat) where that lies near the starting structure, and from the starting structure too where the guess goes far. A few collinear magnetic orders are tried wherever a moment survives, and the relaxation keeps the starting symmetry unless such an order lowers it. All this is at 0 K, for perfectly ordered crystals, without zero-point energy, spin–orbit coupling, a Hubbard U or long-range dispersion forces. Here r²SCAN relaxes each crystal first and searches its magnetic orders. PBE0 then relaxes it again on a coarser k-mesh, and its energy is corrected to the usual mesh by the change that r²SCAN shows between the two. In HSE06, where we tested it, that leaves an error of about 2 meV per atom in an insulator, and up to 20 in a metal. Where both functionals give a crystal no moments and a gap of over 0.15 eV, and r²SCAN shows that the coarser mesh displaces its structure, that is corrected in the same way."}, "caution": "Some of these results are doubtful; see the notes after them.", "structure": {"cell": {"a": 4.846, "c": 4.876}, "sites": [["Se", "3a", 0.2013, 0, "2/3"]], "relaxed_in": "PBE0", "starting_structure": "a measured one from the Crystallography Open Database", "before_relaxation": {"space_group": "P3_221", "cell": {"a": 4.355, "c": 4.949}, "sites": [["Se", "3a", 0.217, 0, "2/3"]]}}, "values": {"volume_Å3_per_atom": 33.05, "density_g_per_cm3": 3.97, "formation_energy_eV_per_atom": 0.0, "band_gap_eV": 3.1, "least_direct_gap_eV": 3.36, "magnetic_order": "none"}, "measured": ["Measured at an unlisted temperature: a = 4.355 Å and c = 4.949 Å (Wyckoff, Crystal Structures, volume 1, 1963; COD 9008579). The relaxed volume is 22.0% larger. In the measured cell, the relaxed fractional coordinates put every atom within 0.07 Å of its measured place."], "notes_on_the_results": {"notes": ["Relaxed Se: space group P3_221, 3 atoms in the primitive cell, 33.05 Å³ per atom, 3.97 g/cm³", "Neighbours: Se has 2 Se at 2.34 Å (103° apart).", "The strongest bonds, judged by their lengths, form chains, and the shortest contact between those is Se–Se at 3.85 Å.", "Formation energy: 0.000 eV per atom, from trigonal Se (space group P3_121).", "Magnetism: no moments.", "r²SCAN had relaxed the crystal to 29.27 Å³ per atom.", "Band gap (PBE0): 3.10 eV, indirect, from L to H. The least direct gap is 3.36 eV, at a point near k = (0.4, 0.21, 0.5). On this structure r²SCAN's gap is 1.82 eV, and its least direct gap is 2.05 eV. Here k is in the reciprocal axes of the conventional cell."], "on_the_method": {"caveats": ["Its layers, chains or molecules are all but unbound in this functional, so its volume probably depends on where the relaxation stopped."]}}, "run_times": {"this_calculation": ["r²SCAN single point, 3 runs (3 atoms): from 2 s (4×4×4 k-mesh) to 8 s (5×5×5 k-mesh, spin-polarised) on 4 vCPUs (Intel Xeon), summing to 17 s.", "r²SCAN relaxation, 2 runs (3 atoms): 14 s (486 k-points, 2 steps) and 17 s (5×5×5 k-mesh, 7 steps) on 4 vCPUs (Intel Xeon).", "PBE0 relaxation, 2 runs (3 atoms, 4×4×4 k-mesh): 13 s (2 steps) and 42 s (7 steps) on 16 vCPUs (AMD EPYC).", "r²SCAN single point with band energies, 2 runs (3 atoms, 5×5×5 k-mesh): 8 s (bands at 62 k-points) and 10 s (bands at 101 k-points) on 4 vCPUs (Intel Xeon).", "PBE0 single point with band energies (3 atoms, 5×5×5 k-mesh, bands at 4 k-points): 14 s on 16 vCPUs (AMD EPYC).", "Together these used 23 vCPU-minutes."]}}